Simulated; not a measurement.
{"formula": "CoSb2O4", "space_group": "P4_2/m", "property": "lattice thermal conductivity", "of": {"temperature_K": 300}, "method": {"name": "the phonons' Boltzmann equation with three-phonon, four-phonon and isotope scattering but none by spins, and wave-like tunnelling between branches, on forces from r²SCAN+U", "program": "The DFT code, phono3py 4.13 and FourPhonon 1.3, with our own scripts for the force constants", "known_error": "In our test of r²SCAN near 300 K on 44 crystals that are bonded in three dimensions, it lay typically 13% above single crystals' measured values and 50% above polycrystals', and one in ten was off by a factor of 2. None of those was a metal or a magnet, or held hydrogen."}, "notes": ["The crystal is taken as perfectly ordered, and any mixing of its elements on one kind of site, as in a solid solution, would usually lower the conductivity, and greatly if their masses differ widely.", "The conductivity is a mean over directions, for the perfect lattice as it is at 0 K, whether or not that survives to this temperature.", "The force constants were fitted to the forces in 50 randomly displaced supercells, with Born charges found by perturbation theory with PBEsol+U, on the crystal as relaxed in that, with a U of 3.32 eV on Co.", "The forces are those of the antiferromagnetic state that was calculated, at 0 K. Heat that the spins carry is left out, and so is their scattering of phonons. That scattering would lower the lattice's part, above all where the spins are disordered. In our test at 300 K, MnF₂, MnO and MnTe, and NiO and Fe₂O₃ with a U, came out at 0.7 to 1.4 times their measured conductivities, but Cr₂O₃ at 3.4 times.", "The strongest bonds set the cubic forces' share, which says little of a loosely held atom.", "The carriers' medians are weighted by the heat that each mode carries, and that of the free path needn't be the product of the other two. These medians follow whichever modes still carry the heat, so more scattering can raise them.", "Branches are counted from the lowest at each wavevector.", "The phonons' mesh has 225 wavevectors, and a listed mode's share of the heat is that of all its equivalent wavevectors together. The modes nearest Γ also stand for the longer waves that the mesh misses, so their shares, and those of the lowest frequencies, depend on the mesh. The four-phonon rates are sampled at random, so the lifetime and share of a mode that is scattered mostly that way can be far off.", "Tunnelling between branches is in the conductivity, and is left out of the shares of the heat and of the medians.", "The grains' walls are taken to scatter every phonon. The values by axis within one grain have the bulk crystal's tunnelling.", "An element's sites are numbered in the order in which the structure lists them.", "The heat capacity and the diffusivity too are the vibrations' alone.", "Wavevectors q are in the reciprocal axes of the conventional cell.", "The values leave out spin–orbit coupling.", "The remaining notes are on the crystal's structure and ground state.", "In our tests on oxides, the gap in r²SCAN with a U missed measured ones by 0.5 eV on average, and was about as often too wide as too narrow.", "r²SCAN+U can choose the wrong magnetic order, or give one to a crystal that really has none.", "With a U, an order of the d orbitals can distort a crystal far more than it really does."], "values": {"conductivity_W_per_m_K": 2.6, "conductivity_by_axis_W_per_m_K": {"a": 2.4, "b": 2.4, "c": 3.2}, "isotopically_pure_conductivity_W_per_m_K": 2.7, "conductivity_in_100_nm_grains_W_per_m_K": 2.1, "conductivity_by_axis_within_one_100_nm_grain_W_per_m_K": {"a": 1.9, "b": 1.9, "c": 2.6}, "frequency_below_which_heat_is_carried_in_100_nm_grains_cm-1": {"50%": 52, "90%": 255}, "percent_of_heat_by_the_lowest_three_branches_in_100_nm_grains": 51, "lattice_thermal_diffusivity_mm2_per_s": 1.2, "isochoric_heat_capacity_MJ_per_m3_K": 2.14, "heat_carriers": {"median_free_path_nm": 16, "median_speed_km_per_s": 1.9, "median_lifetime_ps": 8.3, "percent_of_heat_capacity_that_carries_half_the_heat": 1.4}, "frequency_below_which_heat_is_carried_cm-1": {"50%": 41, "90%": 212}, "percent_of_heat_by_frequency_cm-1": {"0 to 50": 59, "50 to 100": 16, "100 to 150": 7, "150 to 200": 7, "200 to 250": 3, "250 to 300": 1, "300 to 350": 2, "over 350": 5}, "percent_of_heat_by_branch": {"1": 22, "2": 18, "3": 21, "4": 2, "5": 1, "6": 1, "7 to 84": 35}, "modes_that_carry_the_most_heat": [{"branch": 3, "at": "q = (0, 0, 1/9)", "equivalent_wavevectors": 2, "frequency_cm-1": 29, "speed_km_per_s": 4.4, "lifetime_ps": 48, "percent_of_heat": 5.1}, {"branch": 3, "at": "q = (1/5, 0, 0)", "equivalent_wavevectors": 4, "frequency_cm-1": 27, "speed_km_per_s": 3.3, "lifetime_ps": 28, "percent_of_heat": 4.6}, {"branch": 1, "at": "q = (1/5, 0, 1/9)", "equivalent_wavevectors": 8, "frequency_cm-1": 21, "speed_km_per_s": 2.1, "lifetime_ps": 38, "percent_of_heat": 3.8}, {"branch": 3, "at": "q = (1/5, 0, 1/9)", "equivalent_wavevectors": 8, "frequency_cm-1": 37, "speed_km_per_s": 3.2, "lifetime_ps": 15, "percent_of_heat": 3.8}, {"branch": 2, "at": "q = (1/5, 0, 0)", "equivalent_wavevectors": 4, "frequency_cm-1": 20, "speed_km_per_s": 2.5, "lifetime_ps": 29, "percent_of_heat": 2.8}, {"branch": 2, "at": "q = (1/5, 0, 1/9)", "equivalent_wavevectors": 8, "frequency_cm-1": 23, "speed_km_per_s": 2.2, "lifetime_ps": 19, "percent_of_heat": 2.2}, {"branch": 2, "at": "q = (1/5, 1/5, 1/9)", "equivalent_wavevectors": 8, "frequency_cm-1": 30, "speed_km_per_s": 2.3, "lifetime_ps": 19, "percent_of_heat": 2.2}, {"branch": 1, "at": "q = (1/5, 1/5, 1/9)", "equivalent_wavevectors": 8, "frequency_cm-1": 16, "speed_km_per_s": 1.6, "lifetime_ps": 31, "percent_of_heat": 1.8}], "heat_capacity_weighted_anharmonic_linewidth_percent_of_frequency": 2.4, "cubic_forces_at_classical_thermal_displacements_percent_of_harmonic": 17, "four_phonon_percent_of_heat_carrying_phonons_scattering": 21, "tunnelling_percent_of_conductivity": 14}, "structure": {"cell": {"a": 8.542, "c": 5.962}, "sites": [["Co", "4i", 0, 0.5, 0.246], ["Sb", "4j", 0.165, 0.1722, 0], ["Sb", "4j", 0.3348, 0.6784, 0], ["O", "4j", 0.1384, 0.3985, 0], ["O", "4j", 0.3616, 0.904, 0], ["O", "8k", 0.1771, 0.6799, 0.2483]], "relaxed_in": "r²SCAN+U (U = 2.3 eV on Co)", "starting_structure": "a calculated one from the Materials Project"}, "ground_state": {"method": "r²SCAN+U", "program": "dft", "energy_above_hull_meV_per_atom": 0, "magnetic_order": "antiferromagnetic"}, "notes_on_the_results": {"notes": ["The conductivity would be 27% higher without four-phonon scattering, and 1% lower in the relaxation-time approximation.", "Our own correction for the longest sound waves, which phono3py's mesh samples poorly, gives 10% of the conductivity.", "Tunnelling isn't calculated again for the mean values without four-phonon scattering, with one isotope of each element and in grains, but is held at 0.37 W/(m K).", "By the fitted force constants, the lowest optical mode at Γ is 53 cm⁻¹, moving the atoms mostly along c, with 87% of its kinetic energy on Sb (44% on Sb2 and 42% on Sb1) and 12% on O (11% on O3); and the lowest mode of the waves that double the cell, at M, is 21 cm⁻¹, moving the atoms mostly perpendicular to c, with 61% of its kinetic energy on Sb (57% on Sb1), 23% on Co and 17% on O. Under 40 cm⁻¹ the fit can be off by tens of cm⁻¹, and can hide a weak instability.", "A separate calculation of its harmonic spectrum, by frozen waves, found no imaginary mode at its own wavevectors.", "The remaining notes are on the crystal's structure and ground state.", "The crystal's structure is within 0.1 Å of space group P4_2/mbc.", "The crystal's relaxation began in space group P4_2/mbc with 28 atoms in the primitive cell, and didn't keep that symmetry."]}, "run_times": {"this_property": ["Drawing of randomly displaced supercells: 2 s on 4 vCPUs (AMD EPYC).", "r²SCAN+U single point, 54 runs (spin-polarised): from 33 s (84 atoms, 2 k-points) to 10 min (140 atoms, 4 k-points) on 16 vCPUs (AMD EPYC), summing to 2.0 h.", "PBEsol+U single point, 2 runs (28 atoms, 24 k-points, spin-polarised): 29 to 38 s each on 4 vCPUs (AMD EPYC).", "PBEsol+U search for the lowest filling of the orbitals (28 atoms, 8 k-points, spin-polarised, light settings): 82 s on 4 vCPUs (AMD EPYC).", "PBEsol+U relaxation, 2 runs (28 atoms, spin-polarised): 36 s (24 k-points, 8 steps) and 45 s (128 k-points, 2 steps) on 16 vCPUs (AMD EPYC).", "PBEsol+U single point with band energies, 3 runs (28 atoms, 128 k-points, spin-polarised): from 38 s (bands at 40 k-points) to 46 s (bands at 46 k-points) on 16 vCPUs (AMD EPYC), summing to 2.1 min.", "PBEsol+U DFPT permittivity and Born charges with their ground state (28 atoms, 54 k-points, 96-point k-mesh for the field's response in a reduced basis, spin-polarised): 32 min on 16 vCPUs (Intel Xeon).", "phono3py and FourPhonon, phonon Boltzmann transport with three-phonon scattering and randomly sampled four-phonon processes, after a fit of force constants to given forces (28 atoms, 225 three-phonon q-points): 4.5 min on 16 vCPUs (AMD EPYC).", "Together these used 43 vCPU-hours."]}}